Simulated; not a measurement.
{"formula": "YTa7O19", "space_group": "P-6c2", "property": "dielectric response", "method": {"name": "r²SCAN perturbation theory, at 0 K", "program": "dft"}, "notes": ["The indices and the reflectance, at normal incidence, hold well below the gap and above the vibrations, and the polarisability is by Clausius and Mossotti's relation. A single permittivity is a mean over directions, and the single index and the reflectance follow from the mean electronic permittivity. The principal indices are listed lowest first, and the birefringence is their spread.", "Tensors have x along a and y in the plane of a and b, and a Born tensor is that of the atom at its site's listed position, with a row for each direction of the field. An element's sites are numbered in the structure's order.", "The listed frequencies are harmonic, at Γ and transverse, with each degenerate set given once. Stability away from Γ wasn't calculated.", "The static permittivity is for a cell that keeps its shape, so it leaves out any part from a piezoelectric strain.", "The values leave out spin–orbit coupling.", "The remaining notes are on the crystal's structure and ground state.", "In a wide-gap oxide of Ti, V, Nb, Ta, Mo or W, the gap in r²SCAN is typically 0 to 15% below the measured edge of absorption, by our tests.", "With spin–orbit coupling a gap in r²SCAN is usually too narrow, so it needn't be nearer the real one than the gap without."], "caution": "Some of these results are doubtful; see the notes after them.", "structure": {"cell": {"a": 6.211, "c": 19.904}, "sites": [["Y", "2a", 0, 0, 0], ["Ta", "2c", "1/3", "2/3", 0], ["Ta", "12l", 0.0268, 0.3334, 0.1557], ["O", "4g", 0, 0, 0.1312], ["O", "4h", "1/3", "2/3", 0.1663], ["O", "6k", 0.0447, 0.2899, 0.25], ["O", "12l", 0.0965, 0.378, 0.0559], ["O", "12l", 0.4205, 0.087, 0.6533]], "relaxed_in": "r²SCAN", "starting_structure": "a calculated one from the Materials Project"}, "values": {"static_permittivity": 38.6, "electronic_permittivity": 5.06, "ionic_permittivity": 33.5, "refractive_index": 2.25, "principal_refractive_indices": [2.228, 2.228, 2.289], "birefringence": 0.061, "reflectance_below_the_gap": 0.148, "electronic_polarisability_Å3_per_formula_unit": 45.6, "static_permittivity_tensor": [[30.8, 0, 0], [0, 30.8, 0], [0, 0, 54.2]], "electronic_permittivity_tensor": [[4.97, 0, 0], [0, 4.97, 0], [0, 0, 5.24]], "born_charges_e": [{"site": "Y", "mean": 4.13, "tensor": [[3.88, 0, 0], [0, 3.88, 0], [0, 0, 4.61]]}, {"site": "Ta1", "mean": 7.22, "tensor": [[6.23, 0, 0], [0, 6.23, 0], [0, 0, 9.21]]}, {"site": "Ta2", "mean": 7.21, "tensor": [[6.72, 0.2, -0.55], [0.22, 7.49, -0.32], [0.12, -0.44, 7.43]]}, {"site": "O1", "mean": -2.83, "tensor": [[-3.32, 0.15, 0], [-0.15, -3.32, 0], [0, 0, -1.85]]}, {"site": "O2", "mean": -2.81, "tensor": [[-3.56, -0.31, 0], [0.31, -3.56, 0], [0, 0, -1.3]]}, {"site": "O3", "mean": -2.83, "tensor": [[-1.11, -0.08, 0], [0.01, -1.27, 0], [0, 0, -6.1]]}, {"site": "O4", "mean": -2.96, "tensor": [[-1.28, -0.32, 0.86], [-0.26, -3.04, 0.86], [0.9, 1.18, -4.58]]}, {"site": "O5", "mean": -2.85, "tensor": [[-4.37, 1.33, -0.1], [1.47, -3.11, -0.04], [0.06, -0.11, -1.06]]}], "infrared_active_frequencies_cm-1": [48, 88, 100, 155, 156, 162, 163, 164, 177, 191, 200, 216, 219, 234, 262, 270, 274, 284, 298, 314, 325, 325, 344, 354, 361, 388, 410, 422, 472, 500, 506, 533, 564, 630, 632, 683, 689, 886, 888, 938], "permittivity_that_each_adds": [0.07, 0.38, 1.18, 0.21, 5.44, 4.54, 0.01, 4.67, 1.55, 0.32, 0.21, 0.59, 0.92, 0.09, 1.01, 3.58, 3.27, 0.71, 0.22, 0.05, 0.16, 0.02, 0.28, 0.04, 0.22, 0.0, 0.87, 0.25, 0.01, 0.94, 0.24, 0.79, 0.37, 0.06, 0.0, 0.07, 0.0, 0.07, 0.01, 0.08], "other_optical_frequencies_cm-1": [42, 57, 83, 84, 93, 96, 125, 134, 156, 158, 166, 168, 170, 170, 185, 186, 190, 209, 218, 223, 224, 224, 237, 242, 242, 244, 279, 293, 309, 309, 312, 318, 332, 339, 348, 352, 376, 377, 400, 411, 415, 426, 435, 470, 471, 472, 479, 489, 492, 536, 569, 572, 591, 633, 638, 639, 659, 661, 706, 713, 768, 853, 853, 924, 926, 991], "highest_polar_longitudinal_frequency_cm-1": 991}, "ground_state": {"method": "r²SCAN", "program": "dft", "energy_above_hull_meV_per_atom": 0, "magnetic_order": "none"}, "notes_on_the_results": {"notes": ["The k-mesh may be coarse for the vibrations. It wasn't refined further, since a small error in their forces would change the static permittivity by under 4%.", "Of the 33.5 that the ions add to the mean permittivity, 5.44 comes from the vibration at 156 cm⁻¹ (kinetic energy 59% Ta, 29% O and 12% Y), 4.67 from that at 164 cm⁻¹ (47% Ta, 34% O and 19% Y) and 4.54 from that at 162 cm⁻¹ (66% Ta and 27% O). The lowest vibration that adds 0.1 or more is at 88 cm⁻¹ (66% Y and 30% Ta), and adds 0.38. The polar vibrations' mean frequency, weighted by what each adds and taken over inverse squares, is 184 cm⁻¹.", "The lowest optical vibration's kinetic energy is 85% Ta and 11% O, and the highest one's 96% O.", "The remaining notes are on the crystal's structure and ground state.", "The ground state's band edges weren't searched for again with spin–orbit coupling, so its gap with that may be too wide."], "on_the_method": {"known_error": "In our tests against measurements, in r²SCAN, electronic permittivities over 5, in transition metals' compounds, were typically 16% too high (12 crystals), and static ones from 20 to 40 were 16% off (20, mostly measured at room temperature)."}}, "run_times": {"this_property": ["r²SCAN DFPT Γ-point phonons, permittivity and Born charges with their ground state (54 atoms, 32 k-points, further k-points of its own for the field's response): 8.9 min on 16 vCPUs (Intel Xeon)."]}}